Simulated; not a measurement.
{"formula": "ZrSeS", "space_group": "P3m1", "property": "relaxed structure and ground state", "method": {"name": "BLYP", "program": "dft", "in_general": "The crystal is relaxed with density functional theory in a plane-wave PAW code, using BLYP, a GGA functional, with spin. DFT starts from a learned potential's guess (PET-MAD or PET-OMat) where that lies near the starting structure, and from the starting structure too where the guess goes far. A few collinear magnetic orders are tried wherever a moment survives, and the relaxation keeps the starting symmetry unless such an order lowers it. All this is at 0 K, for perfectly ordered crystals, without zero-point energy, spin–orbit coupling, a Hubbard U or long-range dispersion forces.", "caveats": ["Real crystals have S and Se mixed at random. This is an ordered model, with S on one side of each layer and Se on the other."]}, "caution": "Some of these results are doubtful; see the notes after them.", "values": {"volume_Å3_per_atom": 46.74, "density_g_per_cm3": 2.4, "formation_energy_eV_per_atom": -1.545, "band_gap_eV": 0.94, "least_direct_gap_eV": 1.29, "magnetic_order": "none"}, "structure": {"cell": {"a": 3.827, "c": 11.057}, "sites": [["Zr", "1a", 0, 0, 0], ["Se", "1b", "1/3", "2/3", 0.1475], ["S", "1c", "2/3", "1/3", 0.8757]], "relaxed_in": "BLYP", "starting_structure": "a calculated one from the Materials Project", "before_relaxation": {"space_group": "P3m1", "cell": {"a": 3.75, "c": 6.235}, "sites": [["Zr", "1a", 0, 0, 0], ["Se", "1b", "1/3", "2/3", 0.2591], ["S", "1c", "2/3", "1/3", 0.7784]]}}, "notes_on_the_results": {"notes": ["Relaxed ZrSeS: space group P3m1, 3 atoms in the primitive cell, 46.74 Å³ per atom, 2.40 g/cm³", "Neighbours: Zr has 3 S at 2.60 Å and 3 Se at 2.75 Å [ZrS₃Se₃ octahedron, angles 88 to 95°]. Se has 3 Zr at 2.75 Å. S has 3 Zr at 2.60 Å. The shortest Zr–Zr distance is 3.83 Å.", "The strongest bonds, judged by their lengths, form layers.", "DFT ends in this structure from a learned potential's guess, which lay near the starting structure.", "Formation energy: −1.545 eV per atom, from hcp Zr (space group P6_3/mmc), trigonal Se (space group P3_121) and orthorhombic S₈ (space group Fddd).", "Magnetism: no moments survive from a start with parallel spins.", "Band gap (BLYP): 0.94 eV, indirect, from Γ to L. The least direct gap is 1.29 eV, at Γ."], "on_the_method": {"caveats": ["Its layers, chains or molecules are all but unbound in this functional, so its volume probably depends on where the relaxation stopped."]}}, "run_times": {"this_calculation": ["BLYP single point, 2 runs (3 atoms): 5 s (144 k-points, spin-polarised) and 5 s (400 k-points, cell with vacuum) on 4 vCPUs (AMD EPYC).", "BLYP relaxation, unconverged (3 atoms, 288 k-points, 30 steps): 50 s on 4 vCPUs (AMD EPYC).", "BLYP relaxation, 2 runs (3 atoms, 2 steps): 6 s (144 k-points) and 6 s (400 k-points, cell with vacuum) on 4 vCPUs (AMD EPYC).", "BLYP single point with band energies, 2 runs (3 atoms, 192 k-points, cell with vacuum): 5 s (bands at 45 k-points) and 8 s (bands at 117 k-points) on 4 vCPUs (AMD EPYC).", "Together these used 5.7 vCPU-minutes."]}}